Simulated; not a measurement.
{"formula": "ErAu3Al7", "space_group": "R-3c", "property": "orbital make-up of the electronic states", "method": {"name": "r²SCAN, with Löwdin's projections of the states", "program": "our DFT code", "known_error": "In our tests on 61 crystals, our DFT code and VASP agreed within 0.05 eV on a centre and 1 point on a share nine times in ten, but another choice of orbitals often changes a share by 10 to 60% of itself, and typically moves a centre by 0.1 eV, or by 0.3 for an early metal's d and 0.7 for a metal's p."}, "notes": ["Our DFT code projects the states on free atoms' orbitals, made orthogonal by Löwdin's method, and our own script averages over energy, so counts and shares are approximate.", "A shell's centre is the mean energy of the middle 80% of its filled states, over all its element's atoms, and its marks are the means around their 10% and 90% points. Its count includes its share of the bonds, so a formally empty shell has one too.", "Energies are from the Fermi level, and states are counted down to −12 eV, or −17 for Er 5d and Al 3p. A shell may have gaps between its marks, so its centre is a mean and needn't be a level. Weight in a distant band can pull a mark far out, and the centre too.", "Densities of states are of both spins, and are converged to about 5%, except beside narrow peaks and in dips. Those at the Fermi level are averaged over about 0.1 eV, so beside a steep edge they take in its tail.", "The rest of the states lies in shells that aren't named, such as most elements' outer s, or in no orbital, as between the atoms. Most metals' empty p shells aren't projected on, so their neighbours' counts and shares take in part of that weight.", "The d shell of Er is wide enough to take in part of the neighbours' states, so its weight in the filled states and at the Fermi level can be too high.", "These states are calculated without spin–orbit coupling, which would split Au 5d.", "The remaining notes are on the crystal's structure and ground state.", "Er is calculated as trivalent, with its 4f electrons held in the core, so their moment and levels are left out. Its PAW file is pslibrary's, regenerated with an added f projector that was set by agreement with VASP.", "The ground state's values with spin–orbit coupling are our DFT code's without it, plus the changes that VASP finds in r²SCAN, since our DFT code can't add it with our PAW files that hold 4f electrons in the core."], "values": {"filled_shells": {"Er 5d": {"electrons_per_atom": 2.3, "centre_eV": -2.57, "lower_mark_eV": -7.0, "upper_mark_eV": -0.5}, "Au 5d": {"electrons_per_atom": 9.5, "centre_eV": -6.19, "lower_mark_eV": -7.1, "upper_mark_eV": -4.8}, "Al 3p": {"electrons_per_atom": 2.3, "centre_eV": -3.89, "lower_mark_eV": -8.3, "upper_mark_eV": -0.8}}, "states_at_the_fermi_level_per_eV_per_atom": 0.18, "mean_states_per_eV_per_atom_in_ranges_from_the_fermi_level": {"−1.5 to 0 eV": 0.39, "−0.3 to 0 eV": 0.22, "0 to 0.3 eV": 0.15, "0 to 1.5 eV": 0.22}, "shares_at_the_fermi_level_percent": {"Al 3p": 55, "Er 5d": 14, "Au 5d": 5, "the rest": 25}, "states_at_the_fermi_level_per_eV_per_atom_of_its_element": {"Er 5d": 0.28, "Au 5d": 0.035, "Al 3p": 0.16}}, "structure": {"cell": {"a": 8.032, "c": 20.919}, "sites": [["Er", "6b", 0, 0, 0], ["Au", "18e", 0.3258, 0, 0.25], ["Al", "6a", 0, 0, 0.25], ["Al", "36f", 0.0101, 0.2053, 0.1371]], "relaxed_in": "r²SCAN", "starting_structure": "a measured one from the Crystallography Open Database"}, "ground_state": {"method": "r²SCAN", "program": "our DFT code", "energy_above_hull_meV_per_atom": 0, "magnetic_order_without_4f_moments": "none"}, "notes_on_the_results": {"notes": ["Within 1.5 eV of the Fermi level the density of states, per eV and atom and averaged over about 0.1 eV, is highest (0.51) at −0.70 eV. Within 1.5 eV of the Fermi level it is lowest (0.054) at +0.70 eV."]}, "run_times": {"this_property": ["Our DFT code, r²SCAN single point with density of states (22 atoms, 6×6×6 k-mesh, 10×10×10 k-mesh for the density of states): 47 s on 16 vCPUs (AMD EPYC)."]}}